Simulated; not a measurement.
{"formula": "Fe3Cu", "space_group": "Cmmm", "property": "plasma frequency and Fermi velocity", "method": {"name": "r²SCAN", "program": "The DFT code and BoltzTraP2 26.3.1", "known_error": "In our tests on 28 metals, its plasma frequencies missed the measured ones by 13% in the median and were mostly too high, most of all in the magnets Fe and FeSn, at 1.7 and 2.6 times the measured."}, "notes": ["BoltzTraP2 interpolated the bands from 720 irreducible k-points. The sums over the Fermi surface are at 300 K, without spin–orbit coupling. The plasma frequency is Drude's, unscreened. All electrons are taken to have one mean free path λ, which isn't calculated. Correlations that make electrons heavier are left out.", "These are the figures of the magnetic order that is given, and can change much with that order.", "The remaining notes are on the crystal's structure and ground state.", "r²SCAN puts the magnetic metals Cr, Fe and Co too low in energy beside many of their compounds, so one that has been made can seem unstable, most of all where that element is among its competing phases.", "r²SCAN can give a metal moments that are too large, or that the real one lacks, and can choose the wrong order."], "caution": "The crystal's structure or ground state is in some doubt; see the notes after the results.", "structure": {"cell": {"a": 2.896, "b": 3.981, "c": 8.133}, "sites": [["Fe", "2a", 0, 0, 0], ["Fe", "4l", 0, 0.5, 0.2478], ["Cu", "2d", 0, 0, 0.5]], "relaxed_in": "r²SCAN", "starting_structure": "a calculated one from the Alexandria database"}, "values": {"plasma_frequency_eV": 6.47, "rms_fermi_velocity_1e5_m_per_s": 6.42, "resistivity_times_mean_free_path_1e-16_ohm_m2": 9.29, "lowest_plasma_frequency_eV": 5.77, "highest_plasma_frequency_eV": 6.93, "resistivity_times_mean_free_path_along_best_axis_1e-16_ohm_m2": 7.19, "resistivity_times_mean_free_path_along_worst_axis_1e-16_ohm_m2": 14.9, "spin_polarisation_of_current_percent": 66}, "ground_state": {"method": "r²SCAN", "program": "dft", "energy_above_hull_meV_per_atom": 50, "magnetic_order": "ferromagnetic"}, "notes_on_the_results": {"notes": ["The plasma frequency is 6.93 eV along a, 6.65 along b and 5.77 along c, with a root mean square of 6.47.", "The resistivity times λ is 7.19 × 10⁻¹⁶ Ω m² along a, 8.58 along b and 14.9 along c, with a harmonic mean of 9.29.", "The mean plasma frequency is 5.90 eV for the majority spin and 2.66 eV for the minority spin, which add in squares. In these sums the two spins have 0.14 and 0.32 states per eV and atom, with root-mean-square velocities of 10.6 and 3.16 × 10⁵ m/s. With one relaxation time, the current's spin polarisation is 66%, in favour of the majority spin.", "The remaining notes are on the crystal's structure and ground state.", "Learned potentials relaxed some other structures of this formula and put them higher, and DFT didn't calculate them, so one may still be lower."]}, "run_times": {"this_property": ["r²SCAN single point with band energies, 3 runs (4 atoms, 4,232 k-points, spin-polarised): from 27 s (bands at 290 k-points) to 45 s (bands at 720 k-points) on 16 vCPUs (Intel Xeon), summing to 1.7 min.", "BoltzTraP2, band interpolation and Boltzmann transport, 2 runs (4 atoms, 12 bands): 15 s (290 irreducible k-points) and 18 s (720 irreducible k-points) on 4 vCPUs (AMD EPYC).", "Together these used 29 vCPU-minutes."]}}